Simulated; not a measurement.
{"formula": "MnInAlSe4", "space_group": "I-4", "property": "electric field gradients and quadrupole couplings", "method": {"name": "r²SCAN+rVV10", "program": "dft", "known_error": "In our tests on 74 crystals, none a known magnet or with a U, 83 quadrupole couplings lay typically 10% from the measured ones, but small ones can be far off, and in four salts with nearly degenerate d orbitals Fe's Mössbauer splittings were mostly 1.6 to 3 times too large."}, "notes": ["The gradients are for atoms at rest. Vzz is the tensor's principal value of largest size. A coupling is the size of eQVzz/h, for the isotope's tabulated quadrupole moment Q (Stone, IAEA, INDC(NDS)-0833, 2021).", "Spin–orbit coupling is left out, which can move the gradients at and beside In. In our tests it moved some heavy elements' by next to nothing, and Bi's in Bi₂Se₃ by over half.", "The gradients are those of the magnetic state, whose order, uneven filling of the orbitals or slight distortion can give a site a gradient or an asymmetry that the structure's symmetry forbids. Where it makes a site's atoms differ, the largest is given. An NQR line leaves out the hyperfine field of that order, which would split it.", "The remaining notes are on the crystal's structure and ground state.", "Without a U, the gap in r²SCAN+rVV10 of a compound with moments on an open d shell can be several times too narrow.", "r²SCAN+rVV10 can choose the wrong magnetic order, or give one to a crystal that really has none."], "caution": "Some of these results are doubtful; see the notes after them.", "structure": {"cell": {"a": 5.818, "c": 10.932}, "sites": [["Mn", "2a", 0, 0, 0], ["In", "2b", 0, 0, 0.5], ["Al", "2c", 0, 0.5, 0.25], ["Se", "8g", 0.2473, 0.2433, 0.1401]], "relaxed_in": "r²SCAN+rVV10", "starting_structure": "a calculated one, made by putting other elements into a structure from the Materials Project or the Crystallography Open Database and relaxing it with the learned potential PET-OMat"}, "values": {"sites": {"Mn": {"Vzz_1e21_V_per_m2": -0.142, "asymmetry": 0.04, "isotope": "55Mn", "quadrupole_coupling_size_MHz": 1.14, "highest_NQR_line_MHz": 0.341}, "In": {"Vzz_1e21_V_per_m2": -0.5, "asymmetry": 0.06, "isotope": "115In", "quadrupole_coupling_size_MHz": 9.27, "highest_NQR_line_MHz": 1.54}, "Al": {"Vzz_1e21_V_per_m2": 0.53, "asymmetry": 0.0, "Vzz_axis": "along c", "isotope": "27Al", "quadrupole_coupling_size_MHz": 1.89, "highest_NQR_line_MHz": 0.567}, "Se": {"Vzz_1e21_V_per_m2": -16.6, "asymmetry": 0.84}}}, "ground_state": {"method": "r²SCAN+rVV10", "program": "dft", "energy_above_hull_meV_per_atom": 0, "magnetic_order": "antiferromagnetic"}, "notes_on_the_results": {"notes": ["By Löwdin's projections, Al's p orbital along the axis of Vzz holds 0.57 electrons, and the two across it 0.56 each on average. These counts move charge from anions to cations, so they compare only between sites with like neighbours, and to about 0.03 electron. In our tests an imbalance of under 0.2 electron followed the gradient poorly.", "Where the asymmetry is near 1, Vzz's sign and axis say little."]}, "run_times": {"this_property": ["r²SCAN+rVV10 single point with electric field gradients (14 atoms, 128 k-points, spin-polarised): 82 s on 16 vCPUs (AMD EPYC).", "r²SCAN+rVV10 single point (14 atoms, 128 k-points, spin-polarised): 1.7 min on 16 vCPUs (AMD EPYC).", "Together these used 49 vCPU-minutes."]}}